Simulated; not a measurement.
{"formula": "SmCrO3", "space_group": "Pnma", "property": "sound speeds, the Debye temperature, and rough estimates of the thermal conductivity", "method": {"name": "Christoffel's equation for sound, starting from the crystal as relaxed in revPBE", "program": "dft", "run_in": "revPBE", "by_quantity": ["Debye temperature, longitudinal speed of sound, transverse speed of sound: revPBE, from the elastic constants"], "in_general": "The elastic constants, from strained cells in the ground state's own method, give the speeds and the Debye temperature. Cahill's model gives the conductivity of a glass, and Slack's formula a rough one for the crystal, with no scattering calculated and the anharmonicity guessed from Poisson's ratio. In our test on 51 measured crystals, with r²SCAN's elastic constants, Slack's was typically off by a factor of 2.6, either way. The ground state's own program gives the stresses. Our own scripts fit the elastic constants to them, and apply the published formulas.", "caveats": ["Our PAW files hold the 4f electrons of Sm in the core, as those of a trivalent ion, so its 4f moments and levels are left out unless a method treats that shell by name."]}, "values": {"longitudinal_sound_speed_of_a_polycrystal_in_km/s": 6.35, "shear_sound_speed_of_a_polycrystal_in_km/s": 3.49, "Debye_mean_of_the_sound_speeds_in_km/s": 3.88, "highest_sound_speed_in_any_direction_in_km/s": 6.54, "lowest_sound_speed_in_any_direction_in_km/s": 2.95, "acoustic_impedance_of_a_polycrystal_in_MRayl": 45.1, "Debye_temperature_from_the_elastic_constants_in_K": 509, "least_lattice_thermal_conductivity_at_300_K_by_Cahill's_model_in_W/(m_K)": 1.2, "lattice_thermal_conductivity_at_300_K_by_Slack's_formula_in_W/(m_K)": 7.6}, "structure": {"cell": {"a": 5.618, "b": 7.73, "c": 5.397}, "sites": [["Sm", "4c", 0.0599, 0.25, 0.485], ["Cr", "4a", 0, 0, 0], ["O", "4c", 0.4731, 0.25, 0.5928], ["O", "8d", 0.2042, 0.5485, 0.7013]], "relaxed_in": "revPBE", "starting_structure": "a calculated one from the Materials Project"}, "notes_on_the_results": {"notes": ["Sound, from the elastic constants by the DFT code's revPBE: in a polycrystal 6.35 km/s lengthwise and 3.49 in shear, from a bulk modulus of 171 GPa, a shear modulus of 86.5 GPa and a density of 7.09 g/cm³. Its acoustic impedance is 45.1 MRayl.", "The three waves' speeds in km/s are 5.97, 3.76 and 3.75 along a; 6.53, 3.76 and 3.37 along b; 6.23, 3.75 and 3.37 along c. Over all directions they range from 2.95 to 6.54.", "Debye temperature: 509 K, from a mean speed of 3.88 km/s, which is over the single crystal's directions and weights the slowest waves most.", "Cahill's model gives 1.20 W/(m K) at 300 K for the conductivity that its lattice would have as a glass, which is roughly the least that it could have.", "Slack's formula gives 7.6 W/(m K) at 300 K, for 20 atoms in the primitive cell and a Grüneisen parameter of 1.68, which is only guessed from Poisson's ratio, 0.28. No scattering of phonons was calculated."]}, "run_times": {"this_calculation": ["revPBE relaxation in a fixed cell for the elastic constants, 7 runs (20 atoms, 90 k-points, spin-polarised): from 13 s (1 step) to 73 s (5 steps) on 16 vCPUs, summing to 4.6 min."]}}